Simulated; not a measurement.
{"formula": "Ba2NpZrO6", "space_group": "C2/m", "property": "effective masses", "method": {"name": "r²SCAN without spin–orbit coupling or phonons, as the bare bands' conductivity masses, averaged over each edge's carriers at 300 K", "program": "The DFT code and BoltzTraP2 26.3.1"}, "notes": ["A carrier's mass is the harmonic mean over directions.", "The distance to the next band is the least at one k-point, among the states within 0.1 eV of the edge.", "The moments are held in their order, which a real crystal may have lost at 300 K. Another order, even of nearly the same energy, can halve or double a heavy mass.", "Values are capped at 50 mₑ. A heavier mass is only rough, and the interpolation's noise can make it far too light.", "In reality an actinide's 5f bands are much changed by spin–orbit coupling and by correlation, which are left out, so the figures for any edge that is made of them are only a rough guide.", "The remaining notes are on the crystal's structure and ground state.", "A partly filled 5f shell has several states in r²SCAN, and a calculation can end in one that is up to 0.1 eV per atom above the lowest, with another gap and another ranking of the magnetic orders.", "The ground state's moments on neptunium are the spins alone, without the orbital moments that spin–orbit coupling brings. The real moments on neptunium, and their order, may be quite different, or they may vanish.", "r²SCAN puts the filled 5f levels of neptunium too high and the empty ones too low, so the real gap may be much wider than r²SCAN's, as it was by 1.5 to 2 eV in our tests of three dioxides.", "r²SCAN can choose the wrong magnetic order, or give one to a crystal that really has none."], "caution": "Some of these results are doubtful; see the notes after them.", "values": {"electron_mass_mₑ": "over 50", "electron_masses_by_direction_mₑ": {"along b": "over 50", "at 18° from the normal to the ab plane": "over 50", "at 18° from a": "over 50"}, "electron_density_of_states_mass_mₑ": 32, "effective_density_of_conduction_states_at_300_K_per_cm3": 4.5e+21, "distance_to_the_next_conduction_band_of_its_spin_eV": 0.17, "hole_mass_mₑ": 13, "hole_masses_by_direction_mₑ": {"along a": 8.4, "along b": 8.6, "normal to the ab plane": "over 50"}, "hole_density_of_states_mass_mₑ": 16, "effective_density_of_valence_states_at_300_K_per_cm3": 1.5e+21, "distance_to_the_next_valence_band_of_its_spin_eV": 0.0}, "structure": {"cell": {"a": 10.516, "b": 6.078, "c": 6.117, "beta": 125.42}, "sites": [["Ba", "4i", 0.2494, 0, 0.7455], ["Np", "2a", 0, 0, 0], ["Zr", "2d", 0, 0.5, 0.5], ["O", "4i", 0.2575, 0, 0.1976], ["O", "8j", 0.0319, 0.2565, 0.29]], "relaxed_in": "r²SCAN", "starting_structure": "a calculated one from the Open Quantum Materials Database"}, "ground_state": {"method": "r²SCAN", "program": "dft", "energy_above_hull_meV_per_atom": 11, "magnetic_order": "antiferromagnetic"}, "notes_on_the_results": {"notes": ["Electrons: 670 mₑ along b, 690 at 18° from the normal to the ab plane and 910 at 18° from a, with a harmonic mean of 740. Their density-of-states mass, with all bands and valleys, is 31.6 mₑ. At the edge's own wavevector, the next band of its spin lies 0.20 eV higher. Among the states within 0.1 eV of the edge, that vertical distance falls to about 0.17 eV.", "Holes: 8.37 mₑ along a, 8.64 along b and 410 normal to the ab plane, with a harmonic mean of 12.6. Their density-of-states mass, with all bands and valleys, is 15.6 mₑ. At the edge's own wavevector, the next band of its spin lies 0.13 eV lower. Among the states within 0.1 eV of the edge, that vertical distance falls to zero.", "The gap of these bands, 1.76 eV, is well under HSE06's, 3.74, so their edges may be other states than the real ones, or have other shapes.", "The magnetic cell is twice as large as the crystal's primitive cell. That folds the bands, so the next band can be the same one, brought from another wavevector.", "The remaining notes are on the crystal's structure and ground state.", "The crystal's relaxation began in space group P-1 with 10 atoms in the primitive cell, and ended within 0.03 Å of the higher symmetry of space group C2/m."], "on_the_method": {"known_error": "We have no test on magnets or on bands as narrow as its electrons' and holes', whose masses depend strongly on the functional, and whose real carriers often hop as small polarons."}}, "run_times": {"this_property": ["r²SCAN single point with band energies, 5 runs (20 atoms, 108 k-points, spin-polarised): from 86 s (bands at 320 k-points) to 3.3 min (bands at 299 k-points) on 16 vCPUs, summing to 12 min.", "BoltzTraP2, band interpolation and Boltzmann transport (20 atoms, 16 bands, 362 irreducible k-points): 7 s on 4 vCPUs (AMD EPYC).", "Together these used 3.3 vCPU-hours."]}}